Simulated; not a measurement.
{"formula": "Sc3TiCo8", "space_group": "R3m", "property": "electric field gradients and quadrupole couplings", "method": {"name": "r²SCAN", "program": "dft", "known_error": "In our tests on 74 crystals, none a known magnet or with a U, 83 quadrupole couplings lay typically 10% from the measured ones, but small ones can be far off, and in four salts with nearly degenerate d orbitals Fe's Mössbauer splittings were mostly 1.6 to 3 times too large."}, "notes": ["The gradients are for atoms at rest. Vzz is the tensor's principal value of largest size. A coupling is the size of eQVzz/h, for the isotope's tabulated quadrupole moment Q (Stone, IAEA, INDC(NDS)-0833, 2021). A site's number counts its element's sites in the structure's order.", "The gradients are those of the magnetic state, whose order, uneven filling of the orbitals or slight distortion can give a site a gradient or an asymmetry that the structure's symmetry forbids. Where it makes a site's atoms differ, the largest is given. An NQR line leaves out the hyperfine field of that order, which would split it.", "The remaining notes are on the crystal's structure and ground state.", "r²SCAN puts the magnetic metals Cr, Fe and Co too low in energy beside many of their compounds, so one that has been made can seem unstable, most of all where that element is among its competing phases.", "r²SCAN can give a metal moments that are too large, or that the real one lacks, and can choose the wrong order."], "caution": "Some of these results are doubtful; see the notes after them.", "structure": {"cell": {"a": 4.84, "c": 23.693}, "sites": [["Sc", "3a", 0, 0, 0], ["Sc", "3a", 0, 0, 0.1259], ["Sc", "3a", 0, 0, 0.5017], ["Ti", "3a", 0, 0, 0.6258], ["Co", "3a", 0, 0, 0.3133], ["Co", "3a", 0, 0, 0.8131], ["Co", "9b", 0.1656, 0.8344, 0.8979], ["Co", "9b", 0.1676, 0.8324, 0.3953]], "relaxed_in": "r²SCAN", "starting_structure": "a calculated one from the Alexandria database"}, "values": {"sites": {"Sc1": {"Vzz_1e21_V_per_m2": 0.4, "asymmetry": 0.0, "Vzz_axis": "along c (towards a neighbouring Sc)", "isotope": "45Sc", "quadrupole_coupling_size_MHz": 2.15, "highest_NQR_line_MHz": 0.461}, "Sc2": {"Vzz_1e21_V_per_m2": 0.0}, "Sc3": {"Vzz_1e21_V_per_m2": -0.41, "asymmetry": 0.0, "Vzz_axis": "along c (towards a neighbouring Ti)", "isotope": "45Sc", "quadrupole_coupling_size_MHz": 2.18, "highest_NQR_line_MHz": 0.468}, "Ti": {"Vzz_1e21_V_per_m2": -0.14, "asymmetry": 0.0, "isotope": "49Ti", "quadrupole_coupling_size_MHz": 0.821, "highest_NQR_line_MHz": 0.176}, "Co1": {"Vzz_1e21_V_per_m2": -5.43, "asymmetry": 0.0, "isotope": "59Co", "quadrupole_coupling_size_MHz": 55.1, "highest_NQR_line_MHz": 11.8}, "Co2": {"Vzz_1e21_V_per_m2": -5.14, "asymmetry": 0.0, "isotope": "59Co", "quadrupole_coupling_size_MHz": 52.2, "highest_NQR_line_MHz": 11.2}, "Co3": {"Vzz_1e21_V_per_m2": -5.32, "asymmetry": 0.09, "isotope": "59Co", "quadrupole_coupling_size_MHz": 54.0, "highest_NQR_line_MHz": 11.6}, "Co4": {"Vzz_1e21_V_per_m2": -5.2, "asymmetry": 0.1, "isotope": "59Co", "quadrupole_coupling_size_MHz": 52.8, "highest_NQR_line_MHz": 11.3}}}, "ground_state": {"method": "r²SCAN", "program": "dft", "energy_above_hull_meV_per_atom": 21, "magnetic_order": "ferrimagnetic"}, "notes_on_the_results": {"notes": ["At Sc2, Vzz is under 0.005 in size, and is counted as zero.", "At Ti, Co1, Co2, Co3 and Co4, a coarser mesh of k-points may change the gradient by up to a quarter, or by 0.04 × 10²¹ V/m² where it is small."]}, "run_times": {"this_property": ["r²SCAN single point with electric field gradients, 2 runs (12 atoms, spin-polarised): 41 s (500 k-points) and 85 s (1,323 k-points) on 16 vCPUs (AMD EPYC)."]}}